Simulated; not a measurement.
{"property": "cleavage", "host": "NbAl3", "host_structure": "D0₂₂", "plane": "(0 0 1)", "series": ["The cleavage of D0₂₂ NbAl3", "The cleavage of D0₂₂ crystals on (0 0 1)"], "definition": "The work of separation is the energy to part the crystal at a cut, per unit area, and so is the sum of the two new faces' energies. The rigid one moves the two sides apart with no atom relaxed, and the traction is its slope with the opening. The cut is the one with the lowest relaxed work that was found in the plane's own cell, and the lowest work also counts any wider cell that was searched. Griffith's toughness is the stress intensity at which a sharp mode-I crack on this plane releases the lowest work, by anisotropic elasticity in plane strain. It is given as a range over the directions of the crack's front. It leaves out lattice trapping and plastic flow, so a ductile metal's real toughness is far higher. The z axis is the plane's normal, so a slab's upper face is (0 0 1).", "method": "r²SCAN in VASP 6.6.1 (a patched build), on 16 atoms that are 17.1 Å thick, in a cell of 3.83 × 3.83 Å, with about 12.5 Å of vacuum once they're apart. The learned potential PET-MAD ranked 3 cuts of the plane's own cell, and searched the lowest for other forms, in 62 relaxations from shakes and bursts of heat. It searched 2 doubled cells and the 2×2 one likewise, for reconstructions and stepped cuts, in 542 more. r²SCAN then relaxed the starts that are listed, and every value and structure here is DFT's. No atom was added or removed, and a reconstruction of a longer period would be missed. Proposed forms in which a layer peels off were left out, since in a metastable crystal they begin another phase. So were clean faces on which the search's heat or hard shakes had put an atom on another element's site, or sunk one metal below another, which takes diffusion. The slab's middle, with 4 of its atoms, was held as in the crystal. The rest was relaxed on 64 k-points, and the energy is on 162 k-points, with Methfessel–Paxton smearing of 0.2 eV and, where its faces differ, a dipole correction. A relaxation had that only if the slab has a gap and its two vacuum levels differ by over 1 eV. The closed cell has the same points in the plane, and its cut was opened by lengthening its third vector, with fewer points along that as it opens, which can move the curve's tail by up to 3% of the work. All values are from plane waves to 600 eV and the PAW datasets Nb_sv_GW and Al. Stresses were corrected for the basis's Pulay stress. Moments, parallel on each face, were tried on any d elements among the atoms that lose bonds. A magnetic state is given if it's over 4 meV lower, so where moments are just setting in, a traction can be too high by a few per cent of the peak. PBEsol, RPBE and r²SCAN+rVV10 repeated the key energies, and the traction at r²SCAN's peak, as single points on its structures, strained to their own lattices, but for r²SCAN+rVV10, which is on r²SCAN's. The other functionals had the starting moments of r²SCAN's magnetic states, and tried no others. Bader's charges are from critic2. Neighbours are listed out to 3.31 Å, or to 1.22 times the nearest one's distance if that is more, and gaps are those on the k-mesh. There is no spin–orbit coupling, zero-point motion or temperature.", "known_errors": "The main method missed its check against published measurements, most of them taken from abstracts or at second hand: Griffith's toughness was off by 64% (1.3 MPa√m) at the median of 12 measured planes of metallic crystals, and too low in 9, as plastic flow adds to the real one, and the order was right in 60% of the pairs whose measurements differ by over 30%. The plane of lowest toughness was one that is seen to cleave most readily in 36 of 47 crystals. In a sample of planes, a finer k-mesh or a thicker slab moved the work by under 1%, but by 3% where a face reconstructs deeply. Single points in a second code, our DFT code, on the same structures gave most works within 2%, and all within about 4%. With dispersion a slab still attracts its images: twice the vacuum raised such functionals' works by up to 0.013 J/m², which is 3% of a layered crystal's. A harder search of the wider cells was then added wherever a wider form competes, except in metallic elements, but such a plane may have a still lower one. The traction is that of the cut of the lowest rigid work, and on the learned potential another cut's peak is over 10% lower in 4% of planes.", "doubts": ["Some of these results are doubtful; see the notes after them."], "rigid_work_of_separation_J_per_m2": {"r2SCAN": 4.67, "PBEsol": 4.68, "RPBE": 4.01, "r2SCAN+rVV10": 5.05}, "relaxed_work_of_separation_J_per_m2": {"r2SCAN": 4.52, "PBEsol": 4.5, "RPBE": 3.84, "r2SCAN+rVV10": 4.9}, "agreement_on_the_lowest_work": "The methods span 1.06 J/m², or 24% of their mean size.", "peak_traction_GPa": {"r2SCAN": 30.0, "PBEsol": 29.3, "RPBE": 26.3, "r2SCAN+rVV10": 30.6}, "agreement_on_the_traction": "The methods span 4.3 GPa, or 15% of their mean size.", "opening_at_the_peak_r2SCAN_ang": 0.66, "Griffith_toughness_r2SCAN_MPa_sqrt_m": [1.12, 1.13], "stiffness_along_the_normal_r2SCAN_GPa": 293, "cut": {"bonds_broken_in_the_cell": "4 Nb–Al of 2.87 Å, 4 Al–Al of 2.87 Å", "outermost_atoms": "2 Al on the upper face and 1 Nb + 1 Al on the lower", "gap_between_its_atomic_planes_ang": 2.14, "bonds_broken_per_nm2": 54.5, "rigid_work_per_broken_bond_r2SCAN_eV": 0.54}, "perfect_crystal_r2SCAN": {"space_group": "I4/mmm (139)", "conventional_cell_to_which_the_indices_refer": {"a_ang": 3.832, "c_ang": 8.572}, "atoms": [{"element": "Nb", "neighbours_ang": "4 Al at 2.710, 8 Al at 2.875", "bader_charge_e": -0.64}, {"element": "Al", "neighbours_ang": "4 Nb at 2.710, 8 Al at 2.875", "bader_charge_e": 0.34}, {"element": "Al", "neighbours_ang": "4 Al at 2.710, 4 Al at 2.875, 4 Nb at 2.875", "bader_charge_e": 0.15}]}, "rigid_opening_r2SCAN": {"columns": ["opening_ang", "energy_J_per_m2", "traction_GPa"], "rows": ["0 | 0.0 | 0.01", "0.15 | 0.114 | 14.2", "0.3 | 0.4 | 23.1", "0.45 | 0.788 | 27.9", "0.6 | 1.219 | 29.8", "0.66 | 1.399 | 30.0", "0.8 | 1.816 | 29.3", "1.05 | 2.511 | 25.9", "1.4 | 3.299 | 19.0", "1.9 | 4.02 | 10.2", "2.6 | 4.456 | 3.47", "3.6 | 4.629 | 0.73", "apart | 4.675 | –"]}, "starts_on_the_coarser_mesh_r2SCAN": [{"start": "the rigid cut", "work_J_per_m2": 4.52, "ended": "as the one given"}, {"start": "a shake of the best", "work_J_per_m2": 4.52}], "relaxed_slab_r2SCAN": {"work_function_eV": {"upper_face": 4.26, "lower_face": 4.55}, "outermost_atoms_of_the_upper_face": [{"element": "Al", "depth_ang": 0.0, "moved_outwards_ang": -0.03, "moved_sideways_ang": 0.0, "neighbours_ang": "4 Al at 2.710, 2 Nb at 2.832, 2 Al at 2.864", "bader_charge_e": 0.07}, {"element": "Nb", "depth_ang": 2.09, "moved_outwards_ang": 0.02, "moved_sideways_ang": 0.0, "neighbours_ang": "4 Al at 2.710, 4 Al at 2.832, 4 Al at 2.910", "bader_charge_e": -0.58}, {"element": "Al", "depth_ang": 2.13, "moved_outwards_ang": -0.02, "moved_sideways_ang": 0.0, "neighbours_ang": "4 Nb at 2.710, 4 Al at 2.864, 4 Al at 2.878", "bader_charge_e": 0.31}], "outermost_atoms_of_the_lower_face": [{"element": "Al", "depth_ang": 0.0, "moved_outwards_ang": 0.21, "moved_sideways_ang": 0.0, "neighbours_ang": "4 Nb at 2.724, 4 Al at 3.009", "bader_charge_e": 0.15}, {"element": "Nb", "depth_ang": 0.28, "moved_outwards_ang": -0.07, "moved_sideways_ang": 0.0, "neighbours_ang": "4 Al at 2.724, 4 Al at 2.801", "bader_charge_e": -0.41}, {"element": "Al", "depth_ang": 2.32, "moved_outwards_ang": 0.03, "moved_sideways_ang": 0.0, "neighbours_ang": "4 Al at 2.710, 2 Nb at 2.801, 2 Al at 2.848, 2 Nb at 2.928, 2 Al at 3.009", "bader_charge_e": 0.2}], "structure": {"cell_ang": [[3.832, 0.0, 0.0], [0.0, 3.832, 0.0], [0.0, 0.0, 27.5]], "atoms_ang": ["Nb 1.916 -1.916 6.318", "Al 0.000 0.000 6.041", "Al 0.000 -1.916 8.362", "Al 1.916 0.000 8.362", "Nb 3.832 -3.832 10.576", "Al 1.916 -1.916 10.469", "Al 1.916 -3.832 12.679", "Al 3.832 -1.916 12.679", "Nb 5.748 -5.748 14.822", "Al 3.832 -3.832 14.822", "Al 3.832 -5.748 16.937", "Al 5.748 -3.832 16.937", "Nb 7.664 -7.664 19.128", "Al 5.748 -5.748 19.085", "Al 5.748 -7.664 21.214", "Al 7.664 -5.748 21.214"]}}, "notes_on_the_results": {"doubts": ["The clean slab's relaxation reaches its held middle, whose bonds changed by up to 1.7% and whose forces reach 0.5 eV/Å. So a thicker slab may give a lower work."]}, "run_times": ["r²SCAN relaxation of the crystal, in VASP (4 atoms): 722 s on 16 vCPUs (Intel Xeon).", "a search of cuts and their faces on the learned potential PET-MAD (16 atoms): 133 s on 16 vCPUs (AMD EPYC).", "r²SCAN relaxation of a slab, in VASP (16 atoms): 630 s on 16 vCPUs (Intel Xeon).", "r²SCAN trial of moments, in VASP (16 atoms): 605 s on 16 vCPUs (AMD EPYC).", "r²SCAN relaxation of a slab, from a shake, in VASP (16 atoms): 714 s on 16 vCPUs (AMD EPYC).", "r²SCAN single point of the closed cell, in VASP (16 atoms): 187 s on 16 vCPUs (AMD EPYC).", "r²SCAN single point of a slab, in VASP, 2 runs (16 atoms): 687 to 1,360 s each on 16 vCPUs (AMD EPYC).", "r²SCAN single point of a partly opened cut, in VASP, 11 runs (16 atoms): 181 to 664 s each on 16 vCPUs (AMD EPYC, Intel Xeon).", "PBEsol relaxation of the crystal, in VASP (4 atoms): 96 s on 16 vCPUs (AMD EPYC).", "PBEsol single point of the closed cell, in VASP (16 atoms): 106 s on 16 vCPUs (AMD EPYC).", "PBEsol single point of a slab, in VASP, 2 runs (16 atoms): 189 to 192 s each on 16 vCPUs (AMD EPYC, Intel Xeon).", "PBEsol single point of a partly opened cut, in VASP (16 atoms): 133 s on 16 vCPUs (AMD EPYC).", "RPBE relaxation of the crystal, in VASP (4 atoms): 73 s on 16 vCPUs (AMD EPYC).", "RPBE single point of the closed cell, in VASP (16 atoms): 114 s on 16 vCPUs (AMD EPYC).", "RPBE single point of a slab, in VASP, 2 runs (16 atoms): 158 to 169 s each on 16 vCPUs (AMD EPYC).", "RPBE single point of a partly opened cut, in VASP (16 atoms): 133 s on 16 vCPUs (AMD EPYC).", "r²SCAN+rVV10 single point of the closed cell, in VASP (16 atoms): 200 s on 16 vCPUs (AMD EPYC).", "r²SCAN+rVV10 single point of a slab, in VASP, 2 runs (16 atoms): 483 to 670 s each on 16 vCPUs (Intel Xeon).", "r²SCAN+rVV10 single point of a partly opened cut, in VASP (16 atoms): 279 s on 16 vCPUs (Intel Xeon).", "a search of faces in a wider cell on the learned potential PET-MAD, 3 runs (32 to 64 atoms): 373 to 1,409 s each on 16 vCPUs (Intel Xeon).", "r²SCAN phonons and stiffness of the unstrained crystal, in VASP (32 atoms): 5,126 s on 32 vCPUs (AMD EPYC)."]}